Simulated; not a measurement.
{"formula": "KSb2O4(PO4)", "space_group": "C2/c", "property": "refractive index and optical absorption", "method": {"name": "r²SCAN by independent particles, moved to HSE06's gap, without excitons, local fields, phonons or spin–orbit coupling", "program": "dft", "known_error": "In our tests on 54 crystals with direct gaps over 1.2 eV, it missed the refractive index measured below the gap by 3% on average, while Abbe numbers were about a quarter too high, and absorption near the edge was often only half the measured."}, "notes": ["If p, d or f levels of Sb form a band edge, spin–orbit coupling mixes them, which can brighten a weak or forbidden transition, though not one that parity forbids, and can shrink the spread between polarisations.", "The remaining notes are on the crystal's structure and ground state.", "The gap in r²SCAN is typically 20 to 30% too narrow, by our tests."], "values": {"refractive_index_at_long_wavelengths": 1.72, "electronic_permittivity": 2.95, "refractive_index_at_589_nm": 1.74, "refractive_index_at_589_nm_by_polarisation": {"at 19° from a": 1.73, "at 13° from c": 1.74, "along b": 1.74}, "birefringence_at_long_wavelengths": 0.011, "birefringence_at_589_nm": 0.012, "abbe_number": 48, "onset_of_direct_absorption_at_1_per_μm_eV": 4.93, "onset_above_band_gap_eV": 0.52, "onset_of_direct_absorption_at_10_per_μm_eV": 5.75, "direct_absorption_at_589_nm_per_μm": 0, "efficiency_of_an_ideal_solar_cell_0.5_μm_thick_by_direct_absorption_percent": 0.0}, "structure": {"cell": {"a": 12.338, "b": 7.111, "c": 15.078, "beta": 95.81}, "sites": [["K", "8f", 0.0282, 0.1209, 0.3843], ["Sb", "8f", 0.1768, 0.3686, 0.9369], ["Sb", "8f", 0.2483, 0.3729, 0.2533], ["P", "8f", 0.1011, 0.3871, 0.606], ["O", "8f", 0.0149, 0.3672, 0.9381], ["O", "8f", 0.1111, 0.4497, 0.1736], ["O", "8f", 0.1279, 0.1989, 0.6537], ["O", "8f", 0.1616, 0.1804, 0.8421], ["O", "8f", 0.1659, 0.4224, 0.3547], ["O", "8f", 0.1667, 0.1669, 0.0285], ["O", "8f", 0.1757, 0.4212, 0.5322], ["O", "8f", 0.1843, 0.1219, 0.2472]], "relaxed_in": "r²SCAN", "starting_structure": "a calculated one from the Materials Project"}, "ground_state": {"method": "r²SCAN", "program": "dft", "energy_above_hull_meV_per_atom": 0, "magnetic_order": "none"}, "notes_on_the_results": {"notes": ["Every transition is moved up by 1.13 eV, which makes the least direct gap 4.49 eV, as in HSE06. The band gap in HSE06 is 4.41 eV, and without phonons nothing is absorbed between the two.", "The transition across r²SCAN's least direct gap, at Γ, is weak: its Kane energy 2|p|²/m is 0.05 eV, as a mean over polarisations. The first transition at that point whose mean Kane energy is 1 eV or more lies 2.04 eV higher.", "Direct absorption that is under 1 per μm, but can still matter in a thick piece, begins at the least direct gap of 4.49 eV.", "Some polarisation reaches 1 per μm at 4.86 eV, and at 5.13 eV all of them do, a spread of 0.27 eV. The first polarisation lies along b and the last nearly perpendicular to the bc plane, 90° apart.", "Up to 11 eV, the mean ε₂, smoothed by 0.1 eV, has a peak of 1.3 at 7.7 eV.", "The onsets share the error of HSE06's gap. In our tests on crystals other than halides to which it gave 4 to 6 eV, HSE06 missed 14 measured band gaps by 0.4 eV on average, nearly always too narrow, and 28 edges of absorption by as much, either way."]}, "run_times": {"this_property": ["HSE06 single point with band energies (48 atoms, 9 k-points, bands at 6 k-points): 44 s on 16 vCPUs (AMD EPYC).", "r²SCAN single point with independent-particle optics (48 atoms, 30 k-points, 325 bands, k·p interpolation between the k-points): 50 s on 16 vCPUs (AMD EPYC).", "r²SCAN single point with independent-particle optics (48 atoms, 30 k-points, 1 k-point for the optics, 75 empty bands): 36 s on 16 vCPUs (AMD EPYC).", "Together these used 35 vCPU-minutes."]}}